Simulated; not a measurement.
{"material": "amorphous SiO₂/largely crystalline HfO₂ with an oxide layer of 75% Mg and 25% Pr", "family": "dipole layers between amorphous silica and largely crystalline hafnia", "design": {"dopant": "Mg", "codopant": "Pr", "share": 25}, "added_cations_1e14_per_cm2": {"Mg": 5.44, "Pr": 1.81}, "method": "Learned potentials made this structure. NEP89 quenched the two films, and PET-MAD relaxed them, and then, with every mass set to 25 u, melted the middle of the stack at 5000 K, held it at 3200 K for 4.5 ps, cooled it to 1400 K in 9 ps and then to 100 K, and relaxed it. r²SCAN in our DFT code at 500 eV (PAW, Γ point, dipole correction) then relaxed it for up to 12 steps, towards 0.12 eV/Å. Atoms tagged 0 stayed where the potentials put them, and those tagged 2 moved as one body. The undoped stacks' and crystalline oxides' values were calculated beforehand in our DFT code, with the same PAW files. A threshold shift is the vacuum step of a blank, which is the same stack with a layer of HfO₂, less this stack's. The learned potential is poor for open 4f shells, so it melted La in place of Pr, and only the DFT relaxation tells the two apart. There Pr is trivalent, with its 4f electrons held in the core, so their levels are left out of the gap.", "check_against_measurements": "This method missed its check: for six elements, differences between mean shifts were 0.32 V off, where 0.25 was allowed and predicting no change gives 0.44. That supports a large change's direction, and not its size. The other quantities are unchecked. No measured shift was compared for Pr.", "limits": "There is no silicon channel, gate metal or fixed charge, and the layer was put at the interface by hand. The potentials have no explicit long-range electrostatics. PET-MAD's energies favour large dipoles more than r²SCAN's do, so it probably exaggerates differences between layers. The slab's free faces can set its gap. The melt's height is fixed by an assumed volume for each oxide, which the added thickness mostly repeats.", "note": "This is one small glass. Its step scatters from glass to glass by 0.6 to 1.2 V, depending on the layer, so only the mean of many is a prediction. A state's shares are as our DFT code divides it among the atoms, and another division would give other shares.", "caution": "Some of these results are doubtful; see the notes after them.", "zero_of_the_shifts": "The blank only adds HfO₂ to HfO₂, which should shift nothing, yet its vacuum step lies 0.26 ± 0.05 V from that of the stack with no layer, for an unknown cause. So the zero of these shifts is unsure by about that much, and those from the blank were mostly more negative than the measured ones.", "threshold_shift_of_all_cells_V": {"mean": -0.412, "standard_error": 0.072, "cells": 128, "mean_from_the_stack_with_no_layer": -0.147}, "r2SCAN": {"vacuum_step_hafnia_less_silica_eV": -0.877, "slab_gap_eV": 3.775, "highest_filled_state_shares": {"O": 0.94, "Si": 0.0, "Hf": 0.01, "Mg": 0.03, "Pr": 0.02}, "lowest_empty_state_shares": {"O": 0.39, "Si": 0.0, "Hf": 0.61, "Mg": 0.0, "Pr": 0.0}, "threshold_shift_V": -0.268, "largest_force_left_eV_per_angstrom": 0.073, "dopants": {"Mg": {"effective_coordination_number": 4.14, "oxygen_bond_angstrom": 1.998, "share_of_its_oxygens_on_Si": 0.71, "share_of_its_oxygens_on_Hf": 0.57}, "Pr": {"effective_coordination_number": 5.62, "oxygen_bond_angstrom": 2.377, "share_of_its_oxygens_on_Si": 0.36, "share_of_its_oxygens_on_Hf": 0.55}}, "Si_O_Si_bridges": 39, "oxygens_on_one_Si": 17, "O_O_bonds": 0}, "structure_from_the_learned_potentials": {"cell_angstrom": [10.5, 10.5, 28.0], "elements": "O O O O O O O O O Si O O Si Si O Si Si Si O O O O O O O Si O O O O O Si O O O O O O O O O O Si Si Si O Si O O O Si O O O Si Si O O Si Si Si O Si O Si Si O O Si O Si Si O Hf O O Hf Hf Hf O O Hf Hf O O O O Hf O O O O Hf Hf Hf Hf Hf O O O O Hf Hf O O O Hf O Hf O O O Hf Hf O O Hf O O Hf O Hf O O O Hf Hf O O O O O O Hf O O O O O O O O O O O Mg Mg Pr Mg O O O O O O Mg O Pr O Mg Mg", "tags": "01101110110101000101001000100111001000011100110111111101000100000100111121112212122111121122111111222112222212221121222222121221111122122212111111111111111111111", "positions_angstrom": [[2.528, 2.356, 7.621], [9.052, 7.167, 11.833], [7.855, 9.796, 12.427], [9.384, 2.866, 5.348], [5.202, 1.396, 10.65], [1.429, 5.793, 13.938], [1.26, 1.288, 12.496], [5.701, 1.542, 8.006], [5.42, 9.528, 9.757], [1.707, 8.017, 9.72], [9.777, 0.232, 5.618], [4.41, 5.392, 12.987], [1.121, 2.605, 8.395], [8.226, 0.366, 11.256], [4.651, 5.591, 5.078], [5.046, 5.304, 8.233], [5.757, 1.38, 6.393], [10.263, 9.568, 9.451], [10.267, 6.33, 7.434], [8.275, 1.673, 12.171], [6.161, 8.542, 7.736], [0.676, 4.146, 8.238], [1.998, 4.816, 17.086], [8.3, 8.687, 6.066], [2.06, 7.514, 8.219], [2.782, 2.344, 6.002], [3.425, 10.434, 12.151], [6.246, 7.569, 5.293], [6.214, 5.723, 7.201], [10.258, 7.9, 9.73], [1.383, 9.629, 9.496], [8.889, 6.981, 10.281], [2.756, 3.814, 5.314], [6.211, 10.37, 5.919], [7.475, 0.57, 9.827], [10.495, 1.789, 7.553], [9.468, 9.701, 8.072], [2.093, 6.323, 5.909], [4.251, 1.66, 5.78], [2.312, 7.419, 11.001], [1.364, 2.294, 9.986], [7.479, 7.635, 9.786], [6.706, 8.83, 6.239], [8.045, 3.649, 5.934], [5.777, 4.912, 13.692], [5.387, 1.281, 13.377], [3.29, 5.213, 5.897], [8.275, 2.696, 14.64], [9.695, 10.318, 10.74], [4.963, 6.791, 9.155], [4.441, 1.203, 12.07], [5.275, 4.263, 9.398], [1.174, 9.251, 13.153], [8.165, 5.085, 16.789], [1.117, 7.121, 6.948], [0.625, 4.512, 13.54], [1.428, 1.684, 5.353], [7.371, 4.934, 5.106], [9.78, 4.975, 8.2], [1.796, 2.487, 11.563], [6.162, 5.963, 5.595], [6.855, 2.518, 5.958], [9.676, 9.382, 6.502], [8.59, 4.231, 7.374], [10.389, 1.69, 5.922], [5.974, 8.049, 9.218], [3.717, 4.89, 7.427], [0.492, 8.458, 6.256], [2.109, 0.058, 13.203], [9.183, 5.505, 9.632], [5.894, 0.603, 9.424], [1.752, 3.43, 16.202], [3.452, 9.08, 22.922], [1.526, 6.262, 18.59], [0.025, 0.474, 19.303], [0.778, 3.451, 14.871], [1.703, 2.679, 22.491], [1.704, 7.928, 22.489], [7.269, 3.358, 16.269], [6.955, 6.639, 22.858], [5.713, 4.005, 15.061], [3.452, 5.264, 21.391], [5.203, 7.928, 22.49], [8.735, 10.264, 17.439], [9.464, 0.33, 14.725], [8.809, 2.546, 17.399], [6.879, 5.827, 19.261], [10.456, 0.015, 21.391], [10.401, 5.243, 19.28], [0.995, 2.279, 17.057], [10.451, 3.83, 22.915], [5.202, 9.395, 21.102], [1.816, 1.105, 18.619], [4.946, 1.404, 18.767], [5.087, 6.873, 18.824], [6.336, 7.324, 15.779], [4.136, 4.204, 17.446], [5.213, 5.899, 17.039], [10.454, 6.64, 22.858], [3.454, 1.39, 22.864], [1.704, 4.144, 21.1], [6.8, 9.961, 17.035], [7.636, 0.647, 14.123], [8.705, 9.399, 21.098], [1.705, 1.417, 20.91], [8.706, 6.67, 20.904], [8.703, 2.677, 22.484], [10.454, 9.082, 22.916], [8.764, 1.189, 18.762], [6.95, 3.828, 22.911], [5.2, 1.416, 20.904], [6.954, 1.389, 22.855], [8.667, 6.229, 18.3], [3.382, 8.954, 16.785], [5.203, 6.667, 20.906], [1.835, 10.167, 17.319], [5.201, 2.678, 22.485], [8.702, 4.147, 21.096], [8.709, 1.419, 20.902], [10.452, 5.264, 21.389], [1.706, 6.666, 20.906], [6.953, 0.012, 21.389], [4.581, 8.018, 15.244], [3.453, 3.831, 22.917], [7.772, 7.742, 17.256], [6.952, 5.264, 21.389], [3.453, 0.013, 21.395], [3.326, 2.621, 18.592], [9.389, 7.834, 14.472], [5.444, 8.515, 17.701], [5.782, 3.072, 17.791], [3.482, 0.128, 19.344], [1.706, 9.392, 21.098], [8.704, 7.93, 22.486], [6.83, 0.465, 19.096], [3.453, 6.639, 22.861], [10.453, 1.389, 22.861], [5.201, 4.145, 21.095], [3.102, 7.659, 18.359], [6.954, 9.08, 22.915], [2.782, 0.369, 14.629], [3.641, 5.32, 19.164], [6.527, 4.154, 12.461], [3.311, 3.069, 15.89], [0.021, 7.285, 17.875], [8.662, 6.389, 13.556], [4.401, 1.38, 15.21], [2.877, 7.374, 13.509], [4.899, 4.188, 11.254], [6.95, 9.269, 15.186], [4.694, 0.347, 17.018], [6.736, 1.234, 15.933], [2.058, 8.016, 15.701], [9.556, 4.716, 13.305], [3.448, 2.582, 11.839], [8.256, 3.427, 12.813], [1.18, 3.842, 12.152], [10.406, 8.899, 16.074], [6.768, 6.179, 14.166], [9.921, 2.019, 15.666], [9.709, 8.87, 12.866]]}, "structure_after_r2SCAN": {"cell_angstrom": [10.5, 10.5, 28.0], "elements": "O O O O O O O O O Si O O Si Si O Si Si Si O O O O O O O Si O O O O O Si O O O O O O O O O O Si Si Si O Si O O O Si O O O Si Si O O Si Si Si O Si O Si Si O O Si O Si Si O Hf O O Hf Hf Hf O O Hf Hf O O O O Hf O O O O Hf Hf Hf Hf Hf O O O O Hf Hf O O O Hf O Hf O O O Hf Hf O O Hf O O Hf O Hf O O O Hf Hf O O O O O O Hf O O O O O O O O O O O Mg Mg Pr Mg O O O O O O Mg O Pr O Mg Mg", "tags": "01101110110101000101001000100111001000011100110111111101000100000100111121112212122111121122111111222112222212221121222222121221111122122212111111111111111111111", "positions_angstrom": [[2.528, 2.356, 7.621], [8.959, 7.213, 11.793], [7.594, 9.805, 12.277], [9.384, 2.866, 5.348], [5.016, 1.374, 10.528], [0.857, 5.897, 13.719], [1.056, 1.417, 12.551], [5.701, 1.542, 8.006], [5.321, 9.491, 9.736], [1.634, 8.028, 9.694], [9.777, 0.232, 5.618], [3.976, 5.493, 12.797], [1.121, 2.605, 8.395], [8.068, 0.364, 11.152], [4.651, 5.591, 5.078], [5.046, 5.304, 8.233], [5.757, 1.38, 6.393], [10.221, 9.593, 9.469], [10.267, 6.33, 7.434], [8.007, 1.696, 12.012], [6.161, 8.542, 7.736], [0.676, 4.146, 8.238], [1.47, 4.941, 16.745], [8.3, 8.687, 6.066], [2.06, 7.514, 8.219], [2.782, 2.344, 6.002], [3.125, 10.526, 11.961], [6.246, 7.569, 5.293], [6.214, 5.723, 7.201], [10.231, 7.913, 9.721], [1.339, 9.647, 9.505], [8.855, 6.986, 10.249], [2.756, 3.814, 5.314], [6.211, 10.37, 5.919], [7.371, 0.523, 9.706], [10.495, 1.789, 7.553], [9.468, 9.701, 8.072], [2.093, 6.323, 5.909], [4.251, 1.66, 5.78], [2.259, 7.392, 10.943], [1.228, 2.204, 9.956], [7.446, 7.621, 9.735], [6.706, 8.83, 6.239], [8.045, 3.649, 5.934], [5.328, 4.989, 13.509], [5.101, 1.325, 13.217], [3.29, 5.213, 5.897], [7.779, 2.803, 14.415], [9.576, 10.346, 10.715], [4.934, 6.775, 9.145], [4.186, 1.253, 11.898], [5.259, 4.232, 9.362], [0.887, 9.302, 12.91], [7.634, 5.254, 16.514], [1.117, 7.121, 6.948], [0.176, 4.578, 13.246], [1.428, 1.684, 5.353], [7.371, 4.934, 5.106], [9.78, 4.975, 8.2], [1.579, 2.534, 11.519], [6.162, 5.963, 5.595], [6.855, 2.518, 5.958], [9.676, 9.382, 6.502], [8.59, 4.231, 7.374], [10.389, 1.69, 5.922], [5.935, 8.04, 9.208], [3.717, 4.89, 7.427], [0.492, 8.458, 6.256], [1.858, 0.067, 13.067], [9.172, 5.51, 9.62], [5.788, 0.566, 9.374], [1.243, 3.544, 15.894], [2.869, 9.202, 22.592], [0.992, 6.389, 18.271], [-0.532, 0.596, 18.981], [0.276, 3.527, 14.566], [1.12, 2.801, 22.162], [1.12, 8.05, 22.16], [6.784, 3.481, 16.043], [6.372, 6.761, 22.528], [5.18, 4.09, 14.87], [2.869, 5.386, 21.062], [4.62, 8.049, 22.16], [8.195, 10.384, 17.183], [9.048, 0.414, 14.557], [8.326, 2.706, 17.153], [6.302, 5.927, 18.96], [9.873, 0.136, 21.061], [9.852, 5.342, 18.954], [0.47, 2.418, 16.761], [9.868, 3.952, 22.586], [4.619, 9.516, 20.772], [1.264, 1.249, 18.311], [4.391, 1.548, 18.473], [4.488, 6.998, 18.5], [5.879, 7.436, 15.511], [3.622, 4.325, 17.1], [4.689, 6.024, 16.734], [9.871, 6.762, 22.528], [2.871, 1.512, 22.534], [1.12, 4.265, 20.77], [6.253, 10.06, 16.812], [7.208, 0.694, 13.939], [8.122, 9.52, 20.768], [1.122, 1.539, 20.58], [8.123, 6.791, 20.574], [8.12, 2.799, 22.155], [9.871, 9.203, 22.586], [8.213, 1.319, 18.468], [6.367, 3.95, 22.581], [4.617, 1.537, 20.574], [6.371, 1.51, 22.525], [8.114, 6.367, 18.074], [2.852, 9.107, 16.416], [4.62, 6.788, 20.577], [1.304, 10.321, 17.002], [4.618, 2.8, 22.155], [8.119, 4.268, 20.767], [8.126, 1.54, 20.572], [9.869, 5.385, 21.06], [1.122, 6.787, 20.577], [6.37, 0.134, 21.059], [4.103, 8.063, 14.94], [2.87, 3.953, 22.588], [7.221, 7.902, 17.058], [6.369, 5.385, 21.06], [2.87, 0.135, 21.066], [2.781, 2.756, 18.253], [8.866, 7.912, 14.4], [4.873, 8.613, 17.361], [5.26, 3.204, 17.519], [2.914, 0.274, 19.028], [1.123, 9.514, 20.768], [8.121, 8.052, 22.156], [6.274, 0.587, 18.805], [2.87, 6.76, 22.532], [9.87, 1.511, 22.532], [4.618, 4.267, 20.766], [2.546, 7.796, 18.051], [6.37, 9.201, 22.585], [2.584, 0.208, 14.502], [3.072, 5.436, 18.83], [6.06, 4.182, 12.31], [2.791, 3.158, 15.564], [-0.545, 7.461, 17.713], [8.318, 6.409, 13.45], [4.058, 1.496, 15.009], [2.456, 7.372, 13.358], [4.514, 4.322, 11.106], [6.429, 9.401, 14.936], [4.212, 0.472, 16.766], [6.272, 1.348, 15.728], [1.502, 8.09, 15.484], [9.12, 4.724, 12.921], [3.234, 2.656, 11.698], [7.782, 3.456, 12.562], [0.912, 3.924, 11.933], [9.873, 9.042, 15.997], [6.354, 6.23, 13.943], [9.43, 2.15, 15.405], [9.404, 8.907, 12.831]]}, "notes_on_the_results": {"known_limit": "Where our DFT code holds a lanthanide's 4f shell in the core, it uses pslibrary's PAW files with an added f projector. That projector was set by agreement with VASP, so a repeat in VASP isn't wholly independent. "}, "run_times": ["melt and quench of 2 cells with the learned potential PET-MAD, 64 runs (161 atoms): 2,188 to 4,863 s each on 4 vCPUs (AMD EPYC, Intel Xeon).", "r²SCAN relaxation in our DFT code, 128 runs (161 atoms): 121 to 919 s each on 16 vCPUs (AMD EPYC, Intel Xeon).", "HSE06 single point in our DFT code, 4 runs (161 atoms): 596 to 662 s each on 16 vCPUs (AMD EPYC)."]}